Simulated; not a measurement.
{"formula": "ScTaCr4", "space_group": "F-43m", "property": "optical response and colour of a metal", "method": {"name": "r²SCAN", "program": "dft", "known_error": "In our tests on 21 metals, its reflectance near 633 nm missed the measured one by 4 percentage points in the median, but by 19 to 28 in copper, TiN and AuAl₂, and in an earlier test by 38 in VN."}, "notes": ["The spectrum is that of independent particles, without local fields or spin–orbit coupling. The free electrons' damping isn't calculated, but taken as 0.1 eV. The transitions between bands are smeared by 0.1 eV, and their lifetimes, which would smooth peaks and dips, are left out.", "A reflectance is a flat surface's at normal incidence, and the colour is that of its mirror reflection in daylight. They and ε are means over polarisations. The film is free-standing and has that mean ε, and the sunlight is AM1.5G. The sphere is far smaller than the wavelength, and a value for a range is a mean over photon energy.", "The lowest plasmon is taken as the first energy at which ε₁ rises through zero with an ε₂ under 2, or under 5 if that zero is sharp. The strongest peak of energy loss can lie far higher. Over 8 eV ε₁ often grazes zero, so the plasmon can be many eV wide, and another zero could have counted. Its energy hasn't been tested against measurement.", "The remaining notes are on the crystal's structure and ground state.", "r²SCAN puts the magnetic metals Cr, Fe and Co too low in energy beside many of their compounds, so one that has been made can seem unstable, most of all where that element is among its competing phases."], "values": {"unscreened_plasma_energy_of_free_electrons_eV": 3.93, "lowest_plasmon_eV": 10.32, "interband_onset_eV": null, "reflectance_percent": {"450 nm": 61, "550 nm": 66, "633 nm": 69, "650 nm": 70}, "permittivity_at_633_nm": {"ε1": -11, "ε2": 43}, "interband_ε2": {"0.5 eV": 28, "0.75 eV": 48, "1 eV": 43, "1.25 eV": 45, "1.5 eV": 50, "2 eV": 39, "3 eV": 18, "5 eV": 9.2}, "plasmonic_quality_−ε1/ε2_at_633_nm": 0.26, "colour_CIELAB": {"L*": 85, "a*": -1, "b*": 5, "C*": 5}, "sunlight_absorbed_by_an_opaque_piece_percent": 36, "daylight_through_a_10_nm_film_percent": 11, "absorption_of_a_small_sphere_in_water_um2_per_um3": {"400 to 700 nm": 9.9, "700 to 1350 nm": 2.3}, "mean_interband_ε2_from_800_to_2500_nm": 44}, "structure": {"cell": {"a": 6.96}, "sites": [["Sc", "4a", 0, 0, 0], ["Ta", "4c", 0.25, 0.25, 0.25], ["Cr", "16e", 0.6251, 0.6251, 0.6251]], "relaxed_in": "r²SCAN", "starting_structure": "a calculated one from the Alexandria database"}, "ground_state": {"method": "r²SCAN", "program": "dft", "energy_above_hull_meV_per_atom": 178, "magnetic_order": "none"}, "notes_on_the_results": {"notes": ["The mean ε₁ first rises through zero at 0.46 eV, but with an ε₂ of 38 that is too damped to count as a plasmon. The lowest zero that is sharp, or has little loss, is the plasmon at 10.32 eV.", "Up to 8 eV, the mean ε₂ of the transitions between bands has a local peak of 59 at 1.7 eV. It is already over 1 at 0.3 eV, the lowest energy that is looked at, so no onset is given. A clear window, in which it stays under 1 just above the plasmon, is looked for only where the plasmon lies under 5 eV.", "The absorption of a small sphere of it in water has no strong, clear peak between 0.5 and 5 eV, but rises to 57 μm² per μm³ by 5 eV. The sphere's plasmon needs ε₁ near −3.5 and a small ε₂."]}, "run_times": {"this_property": ["r²SCAN single point with independent-particle optics (6 atoms, 9×9×9 k-mesh, 99 bands, k·p interpolation between the k-points): 44 s on 4 vCPUs (AMD EPYC)."]}}